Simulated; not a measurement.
{"formula": "La6SbP2Te3", "space_group": "C2/m", "property": "plasma frequency and Fermi velocity", "method": {"name": "r²SCAN+rVV10", "program": "Our DFT code and BoltzTraP2 26.3.1", "known_error": "In our tests on 28 metals, its plasma frequencies missed the measured ones by 13% in the median and were mostly too high, most of all in the magnets Fe and FeSn, at 1.7 and 2.6 times the measured."}, "notes": ["BoltzTraP2 interpolated the bands from 3554 irreducible k-points. The sums over the Fermi surface are at 300 K, without spin–orbit coupling. The plasma frequency is Drude's, unscreened. All electrons are taken to have one mean free path λ, which isn't calculated. Correlations that make electrons heavier are left out."], "structure": {"cell": {"a": 19.641, "b": 4.435, "c": 9.053, "beta": 104.54}, "sites": [["La", "4i", 0.1684, 0, 0.1115], ["La", "4i", 0.1749, 0, 0.566], ["La", "4i", 0.488, 0, 0.7468], ["Sb", "2a", 0, 0, 0], ["P", "4i", 0.3313, 0, 0.6641], ["Te", "2c", 0, 0, 0.5], ["Te", "4i", 0.3374, 0, 0.1667]], "relaxed_in": "r²SCAN+rVV10", "starting_structure": "a calculated one from the Alexandria database"}, "values": {"plasma_frequency_eV": 2.49, "rms_fermi_velocity_1e5_m_per_s": 4.44, "resistivity_times_mean_free_path_1e-16_ohm_m2": 37.4, "lowest_plasma_frequency_eV": 2.16, "highest_plasma_frequency_eV": 2.89, "resistivity_times_mean_free_path_along_best_axis_1e-16_ohm_m2": 27.8, "resistivity_times_mean_free_path_along_worst_axis_1e-16_ohm_m2": 50.5}, "ground_state": {"method": "r²SCAN+rVV10", "program": "our DFT code", "energy_above_hull_meV_per_atom": 13, "magnetic_order": "none"}, "repeats": [{"of": "a sum over the Fermi surface", "report": ["Fermi surface at 300 K, on the structure that our DFT code relaxed, by BoltzTraP2 on VASP's bands in r²SCAN+rVV10 without spin–orbit coupling.", "The plasma frequency is 2.89 eV along b, 2.38 normal to the bc plane and 2.16 along c, with a root mean square of 2.49. The root-mean-square velocity is 4.45 × 10⁵ m/s. On its own k-mesh and at 300 K, this sum has 0.38 states per eV and atom at the Fermi level.", "With one mean free path for all electrons, the resistivity times that path is 27.8 × 10⁻¹⁶ Ω m² along b, 40.8 at 3° from the normal to the bc plane and 50.5 at 3° from c, with a harmonic mean of 37.4.", "Each run chooses its own uniform k-mesh, which here has 13,824 points, so part of any difference from another run may be the mesh's."], "run_times": {"this_calculation": ["BoltzTraP2, band interpolation and Boltzmann transport, 4 runs (12 atoms, 4 bands): from 2 s (64 irreducible k-points) to 7 s (1,171 irreducible k-points) on 4 vCPUs (AMD EPYC), summing to 13 s.", "BoltzTraP2, band interpolation and Boltzmann transport (12 atoms, 4 bands, 3,554 irreducible k-points): 33 s on 32 vCPUs (AMD EPYC)."]}}], "notes_on_the_results": {"notes": ["The plasma frequency is 2.89 eV along b, 2.38 normal to the bc plane and 2.16 along c, with a root mean square of 2.49. On their own k-mesh, these sums have 0.38 states per eV and atom at the Fermi level.", "The resistivity times λ is 27.8 × 10⁻¹⁶ Ω m² along b, 40.9 at 3° from the normal to the bc plane and 50.5 at 3° from c, with a harmonic mean of 37.4."]}, "run_times": {"this_property": ["Our DFT code, r²SCAN+rVV10 single point with band energies, 11 runs (12 atoms, 135 k-points): from 18 s (bands at 64 k-points) to 93 s (bands at 1,185 k-points) on 16 vCPUs, summing to 8.5 min.", "BoltzTraP2, band interpolation and Boltzmann transport, 4 runs (12 atoms, 4 bands): from 3 s (64 irreducible k-points) to 6 s (1,171 irreducible k-points) on 4 vCPUs (AMD EPYC), summing to 16 s.", "BoltzTraP2, band interpolation and Boltzmann transport (12 atoms, 4 bands, 3,554 irreducible k-points): 65 s on 32 vCPUs (AMD EPYC).", "Together these used 2.9 vCPU-hours."]}}